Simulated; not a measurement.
{"formula": "RhIrGaAl", "space_group": "P4mm", "property": "plasma frequency and Fermi velocity", "method": {"name": "r²SCAN", "program": "The DFT code and BoltzTraP2 26.3.1", "known_error": "In our tests on 28 metals, its plasma frequencies missed the measured ones by 13% in the median and were mostly too high, most of all in the magnets Fe and FeSn, at 1.7 and 2.6 times the measured."}, "notes": ["BoltzTraP2 interpolated the bands from 2176 irreducible k-points. The sums over the Fermi surface are at 300 K, without spin–orbit coupling. The plasma frequency is Drude's, unscreened. All electrons are taken to have one mean free path λ, which isn't calculated. Correlations that make electrons heavier are left out."], "values": {"plasma_frequency_eV": 4.63, "rms_fermi_velocity_1e5_m_per_s": 6.1, "resistivity_times_mean_free_path_1e-16_ohm_m2": 18.2, "lowest_plasma_frequency_eV": 4.3, "highest_plasma_frequency_eV": 4.79, "resistivity_times_mean_free_path_along_best_axis_1e-16_ohm_m2": 17.1, "resistivity_times_mean_free_path_along_worst_axis_1e-16_ohm_m2": 21.0}, "structure": {"cell": {"a": 2.998, "c": 5.996}, "sites": [["Rh", "1a", 0, 0, 0], ["Ir", "1a", 0, 0, 0.4969], ["Ga", "1b", 0.5, 0.5, 0.7538], ["Al", "1b", 0.5, 0.5, 0.2467]], "relaxed_in": "r²SCAN", "starting_structure": "a calculated one from the Open Quantum Materials Database"}, "ground_state": {"method": "r²SCAN", "program": "dft", "energy_above_hull_meV_per_atom": 40, "magnetic_order": "none"}, "notes_on_the_results": {"notes": ["The plasma frequency is 4.79 eV in the ab plane and 4.30 along c, with a root mean square of 4.63. On their own k-mesh, these sums have 0.30 states per eV and atom at the Fermi level.", "The resistivity times λ is 17.1 × 10⁻¹⁶ Ω m² in the ab plane and 21.0 along c, with a harmonic mean of 18.2."]}, "run_times": {"this_property": ["r²SCAN single point with band energies, 6 runs (4 atoms, 810 k-points): from 17 s (bands at 135 k-points) to 30 s (bands at 846 k-points) on 4 vCPUs (Intel Xeon), summing to 2.5 min.", "r²SCAN single point with band energies (4 atoms, 810 k-points, bands at 2,176 k-points): 20 s on 16 vCPUs (Intel Xeon).", "BoltzTraP2, band interpolation and Boltzmann transport, 4 runs (4 atoms, 5 bands): from 9 s (135 irreducible k-points) to 41 s (2,176 irreducible k-points) on 4 vCPUs (AMD EPYC), summing to 73 s.", "Together these used 20 vCPU-minutes."]}}